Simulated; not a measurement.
{"formula": "BaTiO3", "space_group": "P4mm", "property": "a dopant's or impurity's charge states, levels and formation energy", "of": {"defect": "Bi on Ti's site"}, "series": ["Guests on Ti's site in BaTiO3 (P4mm)", "Bi on Ti's site in different crystals"], "results": {"r²SCAN": {"method": {"name": "r²SCAN supercell at one k-point, searched from several starting structures in PBEsol, corrected for its size, and set against HSE06's band edges, with the energies of the states that are stable or nearly so from a larger supercell of 130 atoms", "program": "VASP 6.6.1 for the supercells and the alignment of the band edges, and our DFT code for the host's permittivities, gap in HSE06 and competing phases, with our own scripts for the search, the relaxations and the size correction", "known_error": "As it's run here, 16 levels of single donors were 0.12 eV from measured ones on average, or 39% of their mean depth. It gave no value for 4 more, which may be the harder ones. The tests of the method as it's run here weren't blind: the calculation, and our rules for which values count, were refined after results on those cases had been seen, though nothing was fitted to them. With earlier builds and no larger supercell, a blind test missed our pass mark on 20 donors, whose depths were 0.15 eV from measured ones on average (75% of the mean depth). Formation energies were checked only for 8 interstitial 3d metals in Si, and were 0.43 eV (16%) from measured ones on average, and mostly too low.", "formation_energies": "They are VASP's, all lowered by 0.10 eV, which is our DFT code's difference from it on single points at a charge of +1, each with its own elements. That is because VASP's PAW files here are lighter. At a charge of −1 the shifted energy still lies about 0.18 eV below our DFT code's."}, "values": {"host_band_gap_in_HSE06_eV": 3.31, "stable_charges": [1, -1], "transition_levels": [{"charges": "+1/-1", "above_valence_band_eV": 1.87, "below_conduction_band_eV": 1.44}], "formation_energy_with_fermi_level_at_valence_band_top_eV": {"+1": -1.0, "0": 1.04, "-1": 2.73}, "formation_energy_with_fermi_level_in_mid_gap_eV": 0.66, "growth_for_these_energies": {"favours_the_defect": "most", "chemical_potentials_from_elements_at_0_K_eV": {"Bi": -1.72, "Ti": -8.8}, "in_equilibrium_with": ["solid BaBiO₃ from the Materials Project"]}, "capture_of_a_carrier": {"charge_before": -1, "captures": "hole", "zero_phonon_line_eV": 1.69, "relaxation_energy_eV": 0.74, "mean_phonon_energy_meV": 87, "huang_rhys_factor": 8.5, "classical_barrier_to_nonradiative_capture_eV": 0.31, "emission_peak_if_radiative_eV": 0.95, "emission_width_at_300_K_eV": 0.62}}, "bader_charges": {"method": "Bader's partition of r²SCAN's density in our DFT code, on VASP's structures and spins, in units of e. They are usually much smaller than formal charges.", "by_the_cell's_charge": {"+1": {"guest": 2.64, "atom_that_it_replaces": 2.3, "nearest_neighbours": [{"element": "O", "count": 6, "mean_charge": -1.27, "in_the_perfect_crystal": -1.29}]}, "−1": {"guest": 1.98, "atom_that_it_replaces": 2.3, "nearest_neighbours": [{"element": "O", "count": 6, "mean_charge": -1.29, "in_the_perfect_crystal": -1.29}]}}}, "second_code": {"method": "Our DFT code repeated the stable states in r²SCAN as single points on VASP's structures and spins, with its own PAW files and its own energies of the elements. It then searched each for a lower electronic state, with the spin free and the atoms held. The structures, the band edges, any change in a larger supercell and any hydrogen-like estimate are taken from the first calculation, so those aren't checked.", "levels_above_valence_band": {"(+1/−1)": {"VASP_eV": 1.87, "dft_eV": 1.96, "difference_as_percent_of_the_gap": 2.7}}, "formation_energy_from_the_elements_in_mid_gap": {"VASP_eV": 7.83, "dft_eV": 7.74, "difference_as_percent": -1.2}, "search_by_charge": {"+1": "It found no state more than 0.05 eV lower.", "−1": "It found no state more than 0.05 eV lower."}}, "g0w0": {"method": "Our DFT code ran G₀W₀ from r²SCAN, without spin–orbit coupling, on the host's own cell, with a k-mesh of 4×4×4, and on the defect's closed shells, with the supercell's 60 sites and one k-point. A closed shell's quasiparticle gives the level with the atoms held, and our own code corrects that for the cell's size, taking its charge as a point. VASP's energy of the relaxation that follows is added where an electron leaves, and subtracted where one arrives. A level that takes several electrons at once is the mean of its steps. These levels weren't converged in the cell's size or checked against measurements, and a d or f level can depend strongly on the functional from which G₀W₀ starts.", "host's_gap_eV": 3.32, "levels": {"(+1/−1)": {"r²SCAN's_level_as_percent_of_HSE06's_gap": 56, "G₀W₀'s_level_above_its_valence_band_eV": 1.73, "as_percent_of_its_gap": 52, "steps": [{"from_charge": 1, "to_charge": 0, "G₀W₀'s_level_with_the_atoms_held_eV": 3.09, "r²SCAN's_relaxation_energy_eV": 1.0, "change_in_a_larger_supercell_eV": -0.06}, {"from_charge": -1, "to_charge": 0, "G₀W₀'s_level_with_the_atoms_held_eV": 0.68, "r²SCAN's_relaxation_energy_eV": 0.74}]}}}}, "HSE06": {"method": {"name": "HSE06 supercell at one k-point, with the atoms relaxed from where r²SCAN left them after a search in PBEsol, and corrected for its size, with r²SCAN's changes of energy in a larger supercell of 130 atoms", "program": "Our DFT code, after the semilocal runs in VASP 6.6.1, with our own scripts for the search, the relaxations and the size correction", "known_error": "As it's run here, 19 levels of single donors were 0.10 eV from measured ones on average, or 32% of their mean depth. It gave no value for 1 more, which may be the harder ones. The tests of the method as it's run here weren't blind: the calculation, and our rules for which values count, were refined after results on those cases had been seen, though nothing was fitted to them. With an earlier build of VASP, no larger supercell and the atoms held, a blind test missed our pass mark on 20 donors, whose depths were 0.13 eV from measured ones on average (59% of the mean depth)."}, "values": {"host_band_gap_eV": 3.35, "stable_charges": [1, -1], "transition_levels": [{"charges": "+1/-1", "above_valence_band_eV": 1.83, "below_conduction_band_eV": 1.52}]}}, "DD-RSH-CAM": {"method": {"name": "DD-RSH-CAM supercell at one k-point, with the atoms relaxed from where r²SCAN left them after a search in PBEsol, and corrected for its size, with r²SCAN's changes of energy in a larger supercell of 130 atoms", "program": "Our DFT code, after the semilocal runs in VASP 6.6.1, with our own scripts for the search, the relaxations and the size correction", "known_error": "As it's run here, 20 levels of single donors were 0.15 eV from measured ones on average, or 50% of their mean depth, and mostly too deep. The tests of the method as it's run here weren't blind: the calculation, and our rules for which values count, were refined after results on those cases had been seen, though nothing was fitted to them. With an earlier build of VASP, no larger supercell and the atoms held, a blind test missed our pass mark on 17 donors, whose depths were 0.19 eV from measured ones on average (79% of the mean depth)."}, "values": {"host_band_gap_eV": 4.31, "stable_charges": [1, -1], "transition_levels": [{"charges": "+1/-1", "above_valence_band_eV": 2.33, "below_conduction_band_eV": 1.98}]}}}, "agreement": "The functionals r²SCAN, HSE06 and DD-RSH-CAM agree that this defect can turn positive (a donor level) or negative (an acceptor level), and that it is stable at a charge of +1 and −1. A level counts here however deep it is, and needn't dope the crystal. The one level that can be compared is (+1/−1): r²SCAN, HSE06 and DD-RSH-CAM put it 56%, 55% and 54% of the way up their gaps, and differ by 2% of the gap. These results aren't independent: the hybrids start from r²SCAN's structures and spins, or from each other's, and try no other charge, and r²SCAN takes HSE06's band edges.", "formation_energy_from_the_elements_in_mid_gap": {"about": "The guest comes from its element at 0 K, and any atom that it replaces returns to its own, so no compound limits their chemical potentials. The Fermi level is in the middle of HSE06's gap, and each method has its own lowest charge there. The elements have r²SCAN's structures and magnetic orders in each method, but for weak moments and moves worth under 0.05 eV, and any change that r²SCAN found in a larger supercell is added in each. Unless it's noted otherwise, the r²SCAN and rev-vdW-DF2 values are VASP's, shifted by our DFT code's difference from it on single points in r²SCAN. The HSE06 value comes from the same code and supercells as its levels, with no dispersion forces. The rev-vdW-DF2 value comes from single points in VASP on r²SCAN's structures and spins, at each charge within 0.5 eV of the lowest in r²SCAN. HSE06's and rev-vdW-DF2's formation energies haven't been checked against measurements. HSE06's value rests on elemental Ti, and a hybrid is poorly suited to a metal with partly filled d bands.", "r²SCAN": {"program": "VASP, shifted towards our DFT code", "charge": 1, "energy_eV": 7.74}, "HSE06": {"program": "our DFT code", "charge": 1, "energy_eV": 7.91, "by_charge_with_fermi_level_at_valence_band_top_eV": {"+1": 6.24, "−1": 9.89}}, "rev-vdW-DF2": {"program": "VASP, shifted towards our DFT code", "charge": 1, "energy_eV": 7.64}, "agreement": {"on_the_sign": "they agree", "spread_eV": 0.27, "spread_as_percent_of_the_mean_size": 3}}, "explaining_quantities": {"about": "These are for the first supercell, and the charges that came out stable, except those whose energy is only an estimate. Each functional relaxes from the last one's structure, and stops once it's predicted to gain under 8 meV more (16 in r²SCAN, after its first step), so distances may be a few hundredths of an Å off its own minimum, or still the last one's. One k-point can split bonds that should be equal, by as much as 6% for a soft centre in a narrow gap, and so a splitting of that size doesn't show a real distortion. A guest's move off its site may be false too. Orbitals are Kohn–Sham ones at the supercell's one k-point, which misses the band edges, and count from that functional's own valence-band top with no correction for the cell's charge, so they aren't transition levels. The nearest atoms needn't all be bonded.", "host_band_edges_on_r²SCAN's_structure_with_the_mean_potentials_aligned": {"r²SCAN": {"valence_band_top_eV": 0.0, "conduction_band_bottom_eV": 2.18}, "HSE06": {"valence_band_top_eV": -0.72, "conduction_band_bottom_eV": 2.58}}, "r²SCAN": {"moments_and_shares": "within VASP's atomic spheres", "nearest_atoms_of_the_replaced_atom_Å": {"O": [1.85, 1.99, 1.99, 1.99, 2.0, 2.27]}, "by_charge": {"+1": {"nearest_atoms_Å": {"O": [2.06, 2.07, 2.07, 2.07, 2.08, 2.14]}, "guest_off_its_site_Å": 0.12, "largest_move_of_a_host_atom_Å": 0.11, "the_cell's_moment_μB": 0, "highest_filled_orbital": {"eV": -0.26, "percent_on_the_guest": 0}, "lowest_empty_orbital": {"eV": 1.94, "percent_on_the_guest": 25}}, "-1": {"nearest_atoms_Å": {"O": [2.21, 2.21, 2.21, 2.22, 2.25, 2.3]}, "guest_off_its_site_Å": 0.08, "largest_move_of_a_host_atom_Å": 0.33, "the_cell's_moment_μB": 0, "highest_filled_orbital": {"eV": 0.64, "percent_on_the_guest": 21}, "lowest_empty_orbital": {"eV": 2.69, "percent_on_the_guest": 0}}}}, "HSE06": {"moments_and_shares": "Hirshfeld's and Voronoi's, in our DFT code", "nearest_atoms_of_the_replaced_atom_Å": {"O": [1.8, 1.98, 1.99, 2.0, 2.0]}, "by_charge": {"+1": {"nearest_atoms_Å": {"O": [2.05, 2.05, 2.05, 2.06, 2.06, 2.14]}, "guest_off_its_site_Å": 0.14, "largest_move_of_a_host_atom_Å": 0.11, "the_cell's_moment_μB": 0, "highest_filled_orbital": {"eV": -0.26, "percent_on_the_guest": 0}, "lowest_empty_orbital": {"eV": 3.23, "percent_on_the_guest": 23}}, "-1": {"nearest_atoms_Å": {"O": [2.22, 2.23, 2.23, 2.24, 2.24, 2.36]}, "guest_off_its_site_Å": 0.07, "largest_move_of_a_host_atom_Å": 0.34, "the_cell's_moment_μB": 0, "highest_filled_orbital": {"eV": 0.75, "percent_on_the_guest": 21}, "lowest_empty_orbital": {"eV": 3.9, "percent_on_the_guest": 0}}}}, "DD-RSH-CAM": {"moments_and_shares": "Hirshfeld's and Voronoi's, in our DFT code", "nearest_atoms_of_the_replaced_atom_Å": {"O": [1.78, 1.98, 1.99, 2.0, 2.01]}, "by_charge": {"+1": {"nearest_atoms_Å": {"O": [2.05, 2.05, 2.05, 2.06, 2.06, 2.14]}, "guest_off_its_site_Å": 0.14, "largest_move_of_a_host_atom_Å": 0.12, "the_cell's_moment_μB": 0, "highest_filled_orbital": {"eV": -0.26, "percent_on_the_guest": 0}, "lowest_empty_orbital": {"eV": 4.11, "percent_on_the_guest": 24}}, "-1": {"nearest_atoms_Å": {"O": [2.21, 2.22, 2.23, 2.24, 2.24, 2.37]}, "guest_off_its_site_Å": 0.07, "largest_move_of_a_host_atom_Å": 0.35, "the_cell's_moment_μB": 0, "highest_filled_orbital": {"eV": 0.91, "percent_on_the_guest": 23}, "lowest_empty_orbital": {"eV": 4.9, "percent_on_the_guest": 0}}}}}, "structure": {"host": {"relaxed_in": "r²SCAN", "relaxed_by": "our DFT code", "cell": {"a": 3.972, "c": 4.113}, "sites": [["Ba", "1a", 0, 0, 0], ["Ti", "1b", 0.5, 0.5, 0.4818], ["O", "1b", 0.5, 0.5, 0.0394], ["O", "2c", 0.5, 0, 0.5223]], "starting_structure": "a measured one from the Crystallography Open Database"}, "defect_in_r²SCAN": {"supercell_vectors_Å": [[-3.972, -7.944, -4.113], [3.972, -7.944, 4.113], [-7.944, 3.972, 4.113]], "the_16_nearest_atoms_from_the_guest_by_charge_Å": {"+1": [["O", -2.06, 0.0, 0.05], ["O", 0.0, -2.07, 0.05], ["O", 2.07, 0.0, 0.05], ["O", 0.02, 2.07, 0.06], ["O", 0.0, 0.0, -2.08], ["O", 0.0, 0.0, 2.14], ["Ba", 2.0, -2.0, 2.04], ["Ba", 2.0, 2.01, 2.04], ["Ba", -2.01, 2.01, 2.05], ["Ba", -2.02, -2.01, 2.06], ["Ba", -2.0, -1.99, -2.12], ["Ba", -2.01, 2.0, -2.12], ["Ba", 2.01, -2.0, -2.13], ["Ba", 2.0, 1.99, -2.13], ["Ti", 0.01, -4.03, -0.12], ["Ti", -0.02, 4.03, -0.13]], "-1": [["O", -2.21, 0.01, 0.14], ["O", -0.02, -2.21, 0.09], ["O", 0.06, 2.21, 0.12], ["O", 2.22, -0.03, 0.12], ["O", 0.04, -0.01, -2.25], ["O", 0.01, -0.02, 2.3], ["Ba", 1.99, -2.0, 2.07], ["Ba", -2.0, 1.99, -2.07], ["Ba", -1.98, 2.01, 2.07], ["Ba", -1.99, -2.0, -2.07], ["Ba", 1.99, 2.01, 2.07], ["Ba", 2.0, 1.99, -2.09], ["Ba", -2.0, -2.01, 2.08], ["Ba", 2.0, -2.0, -2.1], ["Ti", -0.04, 4.03, -0.08], ["Ti", -4.04, 0.01, -0.1]]}}}, "notes": {"on all the methods": ["By its imaginary polar vibration the perfect crystal would distort at 0 K, and these numbers are for the undistorted form.", "Charges from +1 to −1 were calculated, in a supercell of 60 atoms whose images lie 9.8 Å apart. There, at one mean-value k-point, away from Γ, VASP relaxed 23 defect structures with PBEsol, and then, with r²SCAN, the best at each charge that the defect held. A relaxation stops, often at its first step in the second functional, once it is predicted to gain under 4 meV more in the first or 8 meV in the second (16 after its first step), and that gain is counted. One that runs out of steps may have up to 50 meV left. The size correction (after Kumagai and Oba) uses a static permittivity taken as 21 to over 200 by axis. In our DFT code's perturbation theory with r²SCAN a polar vibration is imaginary, at 130i cm⁻¹, so the crystal has no static permittivity of its own, and that vibration is taken as real and very soft. Of the structures in PBEsol, 12 began from random distortions, at charges of +1, 0 and −1. Where PBEsol left other forms near the best there, the lowest few were relaxed in r²SCAN too. That stage found no clearly lower state that is counted.", "Spin–orbit coupling is left out, and could move a level in the 6p shell of Bi by half an eV or more, though hardly one in its 6s shell.", "Only the nearest neighbours are listed, so longer bonds may be left out.", "Every value leaves out spin–orbit coupling, which in r²SCAN hardly changes the host's gap.", "The host was relaxed with its symmetry kept. On a coarser k-mesh that both codes took, VASP's gap with the supercell's PAW files differs from our DFT code's in HSE06 by −0.095 eV (−2.9%), and in DD-RSH-CAM by −0.104 eV (−2.4%). The conduction-band bottom is set by our DFT code's gap, so depths below it from VASP's cells would change by as much against VASP's own.", "DD-RSH-CAM's share of exact exchange comes from the electronic permittivity in r²SCAN, and wasn't made self-consistent. Fitted to the screening in the random-phase approximation on r²SCAN's bands, its inverse range is 1.45 Å⁻¹.", "The search can still miss a lower structure. In 91 settled defects of a random sample, twelve further random starting structures at each charge that they held lowered the least energy at some Fermi level by over 0.1 eV in 11, in r²SCAN's first supercell. The median of those falls was 0.4 eV (17% of the gap), and the largest 1.9 eV. Counting unstable charges too, 27 of 424 states fell by over 0.1 eV. This record's values include no such further random structures.", "To scale any error here, 0.1 eV is 3% of this crystal's gap in HSE06. The tests and other runs of ours that the methods' notes cite mostly used earlier builds of the programs."], "on r²SCAN": ["Aligned by the mean electrostatic potential, HSE06's valence-band top lies 0.73 eV below r²SCAN's, and its conduction-band bottom 0.40 eV above r²SCAN's, whose gap is 2.18 eV with the supercell's settings. Unless it is said below, a deep level stays put while those edges move, so its depth changes by that edge's shift.", "With r²SCAN, VASP also relaxed the states that are stable or nearly so in a larger supercell, of 130 atoms whose images lie 12.6 Å apart, and corrected them likewise. That changed their energies by +0.01 eV at +1, −0.05 eV at 0 and −0.05 eV at −1. The results include those changes, while the structures and the relaxation that follows a capture are the first cell's. Any other charge takes the change of the nearest one that was repeated. Counting from the valence-band top, the first cell alone gave (+1/−1) at 1.90 eV.", "The level (+1/−1) takes more than one electron at once (negative U), and there the charge 0 lies 0.18 eV higher.", "At a charge of +1, it has 6 O at 2.06 to 2.14 Å, where Ti had 6 O at 1.82 to 2.29 Å. At a charge of −1, it has 6 O at 2.21 to 2.30 Å, where Ti had 6 O at 1.82 to 2.29 Å.", "At a charge of −1 the defect can capture a hole from the valence-band top, which frees 1.69 eV. The atoms then move, by 1.1 amu^½ Å in mass-weighted distance, and give 0.74 eV to phonons, so the emission peaks at 0.95 eV. Of that relaxation, 0.29 eV is the correction for the cell's size, mostly for the ions' polarisation beyond it. The motion and its forces are only those within the cell. By the forces that set off that motion, the phonons' mean energy is 87 meV, and so the Huang–Rhys factor is 8.5. That makes the band 0.60 eV wide at half its height in the cold, and 0.62 eV at 300 K. The two states' parabolas cross 0.31 eV up, which is the classical barrier to capture without light. Any error in HSE06's gap passes into these energies. This capture is at the level (0/−1), 1.69 eV above the valence-band top and 1.62 eV below the conduction-band bottom. That isn't among the levels above, since the state at a charge of 0 misses being stable by 0.18 eV where it comes nearest. In that state, with one unpaired electron and 74% of the atoms' spin on one Bi and six O, it has 6 O at 2.14 to 2.24 Å, where Ti had 6 O at 1.82 to 2.29 Å. Stiff modes rule the phonons' mean energy, so the Huang–Rhys factor is a lower bound. The hole is taken from its band's edge, though by this method it first traps itself in this crystal, by perhaps 0.20 eV, which would lower the zero-phonon line by as much. In our tests of an earlier version of this method in GaN, emission peaks were 0.15 to 0.9 eV too low, or 4 to 26% of its gap.", "O₂ is taken as no richer than at 1000 K and 1 bar, and all else is at 0 K. With the Fermi level less than 1.00 eV above the valence-band top, or less than 0.57 eV below the conduction-band bottom, its energy is below zero, so it would form until it had pushed the Fermi level back.", "In such a compound of Ti, HSE06's gap may be too wide as well as too narrow, and the levels' depths err with it. The edges' error also passes into the formation energies of charged states, and of those with a shallow or localised carrier.", "The chemical potentials rest on energies at 0 K in r²SCAN, by our DFT code, of the elements, the host and any competing phases, each relaxed within its symmetry and searched for lower magnetic states in small cells. Those phases were picked from lists of known and predicted crystals by earlier calculations and learned potentials' estimates, so one may have been missed. Unmeasured cells that seem to be only the host with a little of the guest weren't counted.", "The formation energy depends only on the difference between the two chemical potentials, and other pairs may give the same."], "on HSE06": ["Our DFT code then relaxed the perfect cell and three of the defect's structures in HSE06, on the same lattice. The perfect cell's atoms moved by up to 0.03 Å, which gained 0.16 eV, and the defect's structures were given the same moves beforehand. The valence-band top and the gap of 3.35 eV are HSE06's by our DFT code for the crystal's own cell, whose atoms were relaxed likewise, but on a k-mesh and with its symmetry kept. That widened the gap by 0.04 eV.", "At each structure's end our DFT code searched for a lower electronic state, with the net spin free. The atoms were held in that search, so it can miss a state that is lower only once they have moved. For the states that count it found none more than 0.03 eV lower.", "With r²SCAN, VASP also relaxed the states that are stable or nearly so in a larger supercell, of 130 atoms whose images lie 12.6 Å apart, and corrected them likewise. That changed their energies by +0.01 eV at +1, −0.05 eV at 0 and −0.05 eV at −1. HSE06 wasn't run in that cell, and its energies at those charges are given the same changes. Any other charge takes the change of the nearest one that was repeated.", "As the Fermi level rises through the gap, the defect's charge goes from +1 to −1. (+1/−1) lies 1.83 eV above the valence-band top and 1.52 eV below the conduction-band bottom. It takes more than one electron at once (negative U), and there the charge 0 lies 0.30 eV higher.", "Counting from the valence-band top, the study from r²SCAN's energies, in HSE06's gap of 3.31 eV on r²SCAN's structure, has (+1/−1) at 1.87 eV.", "At a charge of +1, it has 6 O at 2.05 to 2.14 Å, where Ti had 6 O at 1.77 to 2.34 Å. At a charge of −1, it has 6 O at 2.22 to 2.36 Å, where Ti had 6 O at 1.77 to 2.34 Å.", "The defect's own relaxation in HSE06 gained 0.05 eV at +1, 0.04 eV at 0 and 0.05 eV at −1.", "The following capture's numbers are only for information, and aren't settled, since one of its two states isn't counted as stable. At a charge of 0 the defect can capture an electron from the conduction-band bottom, which frees 1.82 eV. The atoms then move, by 1.1 amu^½ Å in mass-weighted distance, and give 1.03 eV to phonons, so the emission peaks at 0.79 eV. Of that relaxation, 0.38 eV is the correction for the cell's size, mostly for the ions' polarisation beyond it. The motion and its forces are only those within the cell. By the forces that set off that motion, the phonons' mean energy is 89 meV, and so the Huang–Rhys factor is 11. That makes the band 0.71 eV wide at half its height in the cold, and 0.74 eV at 300 K. The two states' parabolas cross 0.15 eV up, which is the classical barrier to capture without light. Any error in HSE06's gap passes into these energies. This capture is at the level (0/−1), 1.53 eV above the valence-band top and 1.82 eV below the conduction-band bottom. That isn't among the levels above, since the state at a charge of 0 misses being stable by 0.30 eV where it comes nearest. In that state, with one unpaired electron and 74% of the atoms' spin on one Bi and five O, it has 6 O at 2.13 to 2.28 Å, where Ti had 6 O at 1.77 to 2.34 Å.", "In such a compound of Ti, HSE06's gap may be too wide as well as too narrow, and the levels' depths err with it."], "on DD-RSH-CAM": ["Our DFT code then relaxed the perfect cell and three of the defect's structures in DD-RSH-CAM, on the same lattice. The perfect cell's atoms moved by up to 0.04 Å, which gained 0.24 eV, and the defect's structures were given the same moves beforehand. The valence-band top and the gap of 4.31 eV are DD-RSH-CAM's by our DFT code for the crystal's own cell, whose atoms were relaxed likewise, but on a k-mesh and with its symmetry kept. That widened the gap by 0.05 eV. DD-RSH-CAM's share of exact exchange falls from 100% at short range to 18% at long range, which is the inverse of the crystal's electronic permittivity, and is half way between at 0.3 Å. Where a band edge is made of d levels whose shell isn't full, DD-RSH-CAM's gap can be far too wide: by 1 to 3 eV in the monoxides from MnO to NiO (Liu et al., 2020, J. Phys.: Condens. Matter 32, 015502). In our tests it is 0.7 eV too wide in TiO₂, whose shell is empty, and in LiCoO₂, whose cobalt has no moment, it is 6.5 eV where HSE06 gives 4.2.", "At each structure's end our DFT code searched for a lower electronic state, with the net spin free. The atoms were held in that search, so it can miss a state that is lower only once they have moved. For the states that count it found none more than 0.03 eV lower.", "With r²SCAN, VASP also relaxed the states that are stable or nearly so in a larger supercell, of 130 atoms whose images lie 12.6 Å apart, and corrected them likewise. That changed their energies by +0.01 eV at +1, −0.05 eV at 0 and −0.05 eV at −1. DD-RSH-CAM wasn't run in that cell, and its energies at those charges are given the same changes. Any other charge takes the change of the nearest one that was repeated.", "As the Fermi level rises through the gap, the defect's charge goes from +1 to −1. (+1/−1) lies 2.33 eV above the valence-band top and 1.98 eV below the conduction-band bottom. It takes more than one electron at once (negative U), and there the charge 0 lies 0.33 eV higher.", "Counting from the valence-band top, the study from r²SCAN's energies, in HSE06's gap of 3.3 eV, has (+1/−1) at 1.87 eV. That puts (+1/−1) 1.44 eV below HSE06's conduction-band bottom.", "At a charge of +1, it has 6 O at 2.05 to 2.14 Å, where Ti had 5 O at 1.76 to 2.01 Å. At a charge of −1, it has 6 O at 2.21 to 2.37 Å, where Ti had 6 O at 1.76 to 2.35 Å.", "The defect's own relaxation in DD-RSH-CAM gained 0.07 eV at +1, 0.03 eV at 0 and 0.07 eV at −1.", "The following capture's numbers are only for information, and aren't settled, since one of its two states isn't counted as stable. At a charge of 0 the defect can capture an electron from the conduction-band bottom, which frees 2.31 eV. The atoms then move, by 1.1 amu^½ Å in mass-weighted distance, and give 1.10 eV to phonons, so the emission peaks at 1.21 eV. Of that relaxation, 0.39 eV is the correction for the cell's size, mostly for the ions' polarisation beyond it. The motion and its forces are only those within the cell. By the forces that set off that motion, the phonons' mean energy is 90 meV, and so the Huang–Rhys factor is 12. That makes the band 0.74 eV wide at half its height in the cold, and 0.76 eV at 300 K. The two states' parabolas cross 0.33 eV up, which is the classical barrier to capture without light. Any error in DD-RSH-CAM's gap passes into these energies. This capture is at the level (0/−1), 2.00 eV above the valence-band top and 2.31 eV below the conduction-band bottom. That isn't among the levels above, since the state at a charge of 0 misses being stable by 0.33 eV where it comes nearest. In that state, with one unpaired electron and 76% of the atoms' spin on one Bi and five O, it has 6 O at 2.12 to 2.29 Å, where Ti had 6 O at 1.76 to 2.35 Å."]}, "run_times": ["HSE06 single point, with a search for lower states, in our DFT code, 2 runs (60 atoms): 112 to 219 s each on 8 vCPUs (AMD EPYC).", "HSE06 relaxation, with a search for lower states, in our DFT code, 4 runs (60 atoms): 163 to 1,100 s each on 8 vCPUs (AMD EPYC, Intel Xeon).", "HSE06 band edges of the host in our DFT code (5 atoms): 8 s on 16 vCPUs (AMD EPYC).", "HSE06 relaxation of the host's own cell in our DFT code (5 atoms): 14 s on 8 vCPUs (AMD EPYC).", "HSE06 band edges of the host in our DFT code (5 atoms): 40 s on 8 vCPUs (Intel Xeon).", "DD-RSH-CAM single point, with a search for lower states, in our DFT code, 2 runs (60 atoms): 162 to 339 s each on 8 vCPUs (AMD EPYC).", "DD-RSH-CAM relaxation, with a search for lower states, in our DFT code, 4 runs (60 atoms): 299 to 2,120 s each on 8 vCPUs (AMD EPYC, Intel Xeon).", "DD-RSH-CAM band edges of the host in our DFT code (5 atoms): 9 s on 16 vCPUs (AMD EPYC).", "DD-RSH-CAM relaxation of the host's own cell in our DFT code (5 atoms): 21 s on 8 vCPUs (AMD EPYC).", "DD-RSH-CAM band edges of the host in our DFT code (5 atoms): 21 s on 8 vCPUs (AMD EPYC).", "HSE06 single point of a reference in our DFT code, 2 runs (2 atoms): 30 to 37 s each on 8 vCPUs (AMD EPYC).", "r²SCAN single point, with a search for lower states, in our DFT code, 3 runs (60 atoms): 29 to 99 s each on 8 vCPUs (AMD EPYC, Intel Xeon).", "r²SCAN single point of a reference in our DFT code, 2 runs (2 atoms): 5 to 6 s each on 8 vCPUs (AMD EPYC).", "G₀W₀ of the host in our DFT code (5 atoms): 9 s on 16 vCPUs (AMD EPYC).", "G₀W₀ of a doped supercell in our DFT code, 2 runs (60 atoms): 52 to 62 s each on 16 vCPUs (AMD EPYC)."]}